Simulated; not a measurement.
{"material": "NiGe on O-terminated diamond(110)", "family": "contacts to diamond", "design": {"semiconductor": "diamond", "face": "(110)", "contact": "NiGe", "termination": "O"}, "name": "NiGe on O-terminated diamond(110)", "semiconductor": "diamond", "semiconductor_face": "(110)", "contact": "NiGe", "contact_structure": "MnP type", "contact_space_group": "Pnma", "spin": "none, so any magnetic order is left out", "terminating_element": "O", "segregated_element": null, "method": "Periodic cells of alternating semiconductor and contact, each with two interfaces and its own orientation of the contact, which takes the strain. The learned potential PET-MAD chose each cell's endings and arrangement. Our DFT code then relaxed all but the semiconductor's middle in r²SCAN (PAW, 480 eV). A barrier joins r²SCAN's Fermi level to the bulk's HSE06 band edges through the electrostatic potential in that middle, with spin–orbit coupling in the valence edge. It and the interface energy are means of the cell's two interfaces. The interface energy is against the bulk semiconductor and the strained contact, whose strain energy is the learned potential's, at the chemical potentials given, which are in the middle of any range that is left free, and against the pure element for any added atoms. That with no reservoir has each cell at the potentials that favour it least, of those that the two crystals allow. A relaxation has settled once its forces are under 0.12 eV/Å and the next step promises under 0.03 eV, or once they are under 0.35 eV/Å and two steps have gained under 0.03 eV.", "check_against_measurements": {"summary": "This method failed its comparison with measurements on such contacts. Against published hole barriers of 38 contacts on bare or terminated diamond, it was 0.62 eV off (root mean square), and 0.31 eV too high on average. The difference between two contacts or terminations was 0.66 eV off, which ties with the 0.67 eV of predicting none. Compounds and interface energies are unchecked. That comparison came before terminated faces were made to keep their order, and a rerun of most of those cases was no better. The calculated gap is 5.30 eV, against a measured 5.47 (as quoted by Baumann and Nemanich, Journal of Applied Physics 83, 2072, 1998). So these values are this method's, and aren't known to be a real contact's.", "properties": {}}, "notes": ["every interface is clean and at 0 K; the search lets the outer 3 to 4 Å of each crystal mix, which for a reactive metal can take up most or all of the contact, as that may be only 11 Å thick", "the search is short and can miss the lowest arrangement, and the barriers have no image lowering or band bending", "the k-mesh is shifted to leave out the zone's centre, so states at a band's very edge aren't sampled; a negative barrier means that the Fermi level lies in the band, and its size is rough", "VASP supplied the band edges' small steps from the k-mesh to the true extrema, and the spin–orbit shift", "each face has one terminating atom for each of its outer atoms, and the search favoured arrangements that keep that layer on it under the contact"], "electron_barrier_eV": 4.58, "hole_barrier_eV": 0.72, "hse06_band_gap_eV": 5.3, "interface_energy_J_per_m2": 0.3, "interface_energy_with_no_reservoir_J_per_m2": 0.53, "values_are": "means over the cells", "cells_without_a_result": 0, "barrier_standard_error_eV": 0.37, "barrier_standard_error_is": "from the 0.52 eV by which such a contact's cells usually scatter", "chemical_potentials_against_the_elements_eV": {"C": 0.0, "Ni": -0.26, "Ge": -0.26}, "cells": [{"contact_face": "(011)", "contact_strains_percent": [5.5, -5.2], "area_angstrom2": 35.9, "formula": "C120Ge20Ni16O16", "electron_barrier_eV": 4.58, "hole_barrier_eV": 0.71, "interface_energy_J_per_m2": 0.26, "k_mesh": [6, 4, 1], "largest_force_eV_per_angstrom": 0.17, "relaxation_settled": true, "thickest_mixed_layer_angstrom": 0.0, "contact_atoms": 36, "contact_atoms_over_3.6_angstrom_from_the_semiconductors": 28, "structure_from_the_learned_potential": {"lattice_angstrom": [[5.035, 0.0, 0.0], [0.0, 7.121, 0.0], [-0.006, 1.712, 35.273]], "species": ["Ge", "Ge", "Ni", "Ni", "Ni", "Ni", "Ge", "Ge", "Ge", "Ge", "O", "O", "O", "O", "O", "O", "O", "O", "C", "C", "C", "C", "C", "C", "C", "C", "C", "C", "C", "C", "C", "C", "C", "C", "C", "C", "C", "C", "C", "C", "C", "C", "C", "C", "C", "C", "C", "C", "C", "C", "C", "C", "C", "C", "C", "C", "C", "C", "C", "C", "C", "C", "C", "C", "C", "C", "C", "C", "C", "C", "C", "C", "C", "C", "C", "C", "C", "C", "C", "C", "C", "C", "C", "C", "C", "C", "C", "C", "C", "C", "C", "C", "C", "C", "C", "C", "C", "C", "C", "C", "C", "C", "C", "C", "C", "C", "C", "C", "C", "C", "C", "C", "C", "C", "C", "C", "C", "C", "C", "C", "C", "C", "C", "C", "C", "C", "C", "C", "C", "C", "C", "C", "C", "C", "C", "C", "C", "C", "O", "O", "O", "O", "O", "O", "O", "O", "Ge", "Ge", "Ge", "Ge", "Ni", "Ni", "Ni", "Ni", "Ge", "Ge", "Ge", "Ge", "Ni", "Ni", "Ni", "Ni", "Ge", "Ge", "Ge", "Ge", "Ni", "Ni", "Ni", "Ni", "Ge", "Ge"], "cartesian_positions_angstrom": [[0.088, 7.038, -13.454], [4.948, 3.478, -13.455], [3.774, 5.303, -12.437], [1.265, 1.744, -12.437], [3.808, 1.665, -12.37], [1.232, 5.224, -12.37], [2.502, 7.048, -11.412], [2.538, 3.488, -11.41], [0.01, 5.251, -10.363], [5.026, 1.692, -10.363], [-0.004, 3.464, -9.714], [0.002, 7.023, -9.718], [2.519, 6.985, -9.673], [2.509, 3.434, -9.669], [1.277, 1.762, -9.122], [3.76, 5.321, -9.122], [1.28, 5.332, -9.106], [3.758, 1.773, -9.106], [2.514, 0.068, -8.263], [2.516, 3.636, -8.258], [0.005, 3.621, -8.219], [0.002, 0.066, -8.223], [1.258, 0.912, -8.105], [3.781, 4.466, -8.109], [1.256, 4.472, -8.1], [3.776, 0.909, -8.103], [2.52, 6.215, -6.969], [2.521, 2.654, -6.968], [-0.004, 2.656, -6.955], [-0.004, 6.214, -6.961], [3.775, 5.34, -6.893], [1.257, 1.788, -6.888], [1.259, 5.349, -6.884], [3.778, 1.78, -6.884], [2.512, 3.566, -5.682], [2.516, 0.004, -5.683], [0.003, 0.007, -5.678], [-0.002, 3.569, -5.679], [3.771, 4.455, -5.656], [1.262, 0.899, -5.655], [1.256, 4.456, -5.655], [3.774, 0.893, -5.653], [-0.002, 6.227, -4.414], [2.514, 2.664, -4.414], [2.517, 6.225, -4.416], [5.032, 2.668, -4.414], [3.776, 5.337, -4.4], [1.254, 1.778, -4.4], [1.258, 5.339, -4.402], [3.774, 1.777, -4.4], [0.0, 0.0, -3.147], [3.777, 4.451, -3.147], [0.0, 3.561, -3.147], [3.777, 0.89, -3.147], [2.518, 0.0, -3.147], [1.259, 4.451, -3.147], [2.518, 3.561, -3.147], [1.259, 0.89, -3.147], [1.259, 1.78, -1.888], [0.0, 6.231, -1.888], [1.259, 5.341, -1.888], [0.0, 2.67, -1.888], [3.777, 1.78, -1.888], [2.518, 6.231, -1.888], [3.777, 5.341, -1.888], [2.518, 2.67, -1.888], [2.518, 3.561, -0.629], [1.259, 0.89, -0.629], [2.518, 0.0, -0.629], [1.259, 4.451, -0.629], [0.0, 3.561, -0.629], [3.777, 0.89, -0.629], [0.0, 0.0, -0.629], [3.777, 4.451, -0.629], [3.777, 5.341, 0.629], [2.518, 2.67, 0.629], [3.777, 1.78, 0.629], [2.518, 6.231, 0.629], [1.259, 5.341, 0.629], [0.0, 2.67, 0.629], [1.259, 1.78, 0.629], [0.0, 6.231, 0.629], [0.0, 0.0, 1.888], [3.777, 4.451, 1.888], [0.0, 3.561, 1.888], [3.777, 0.89, 1.888], [2.518, 0.0, 1.888], [1.259, 4.451, 1.888], [2.518, 3.561, 1.888], [1.259, 0.89, 1.888], [1.259, 1.78, 3.147], [0.0, 6.231, 3.147], [1.259, 5.341, 3.147], [0.0, 2.67, 3.147], [3.777, 1.78, 3.147], [2.518, 6.231, 3.147], [3.777, 5.341, 3.147], [2.518, 2.67, 3.147], [1.257, 4.448, 4.401], [1.26, 0.888, 4.4], [3.778, 4.449, 4.404], [2.52, 0.003, 4.408], [0.001, 0.003, 4.408], [3.778, 0.89, 4.402], [5.035, 3.559, 4.41], [2.518, 3.562, 4.406], [1.258, 1.776, 5.657], [1.26, 5.339, 5.655], [3.777, 5.341, 5.656], [3.778, 1.779, 5.657], [0.002, 2.668, 5.674], [2.519, 6.233, 5.673], [2.517, 2.669, 5.671], [5.036, 6.232, 5.673], [1.256, 4.461, 6.911], [3.779, 4.46, 6.908], [1.257, 0.894, 6.912], [3.777, 0.896, 6.912], [2.517, 3.572, 6.934], [2.517, 0.009, 6.938], [0.001, 3.568, 6.941], [5.034, 0.005, 6.944], [3.776, 5.348, 8.141], [1.259, 5.35, 8.139], [3.778, 1.79, 8.14], [1.256, 1.789, 8.14], [2.518, 6.221, 8.216], [2.516, 2.656, 8.214], [-0.001, 6.221, 8.23], [0.001, 2.659, 8.227], [1.259, 4.474, 9.353], [3.778, 0.921, 9.36], [3.777, 4.47, 9.356], [1.264, 0.92, 9.361], [2.517, 3.631, 9.472], [2.522, 0.077, 9.471], [0.002, 3.636, 9.518], [0.001, 0.088, 9.513], [3.802, 1.785, 10.363], [1.241, 5.329, 10.363], [3.797, 5.322, 10.37], [1.245, 1.78, 10.373], [5.038, 3.438, 10.934], [5.036, 7.015, 10.93], [2.513, 3.467, 10.974], [2.519, 7.03, 10.974], [2.529, 1.698, 11.618], [2.511, 5.256, 11.617], [5.021, 7.058, 12.668], [0.02, 3.495, 12.671], [3.745, 1.745, 13.626], [1.289, 5.307, 13.628], [3.78, 5.234, 13.688], [1.254, 1.674, 13.692], [2.433, 3.491, 14.71], [2.602, 7.052, 14.711], [4.864, 1.698, 15.725], [0.161, 5.259, 15.724], [3.757, 3.652, 16.681], [1.273, 0.09, 16.679], [3.798, 6.869, 16.844], [1.231, 3.308, 16.84], [2.715, 1.703, 17.726], [2.312, 5.262, 17.726], [4.834, 3.423, 18.803], [0.197, -0.138, 18.804], [3.748, 5.378, 19.684], [1.281, 1.816, 19.69], [3.79, 1.475, 19.849], [1.24, 5.035, 19.852], [2.683, 3.428, 20.805], [2.347, -0.134, 20.805]]}, "structure_relaxed_in_r2scan": {"lattice_angstrom": [[5.035, 0.0, 0.0], [0.0, 7.121, 0.0], [-0.003, 1.725, 35.336]], "species": ["Ge", "Ge", "Ni", "Ni", "Ni", "Ni", "Ge", "Ge", "Ge", "Ge", "O", "O", "O", "O", "O", "O", "O", "O", "C", "C", "C", "C", "C", "C", "C", "C", "C", "C", "C", "C", "C", "C", "C", "C", "C", "C", "C", "C", "C", "C", "C", "C", "C", "C", "C", "C", "C", "C", "C", "C", "C", "C", "C", "C", "C", "C", "C", "C", "C", "C", "C", "C", "C", "C", "C", "C", "C", "C", "C", "C", "C", "C", "C", "C", "C", "C", "C", "C", "C", "C", "C", "C", "C", "C", "C", "C", "C", "C", "C", "C", "C", "C", "C", "C", "C", "C", "C", "C", "C", "C", "C", "C", "C", "C", "C", "C", "C", "C", "C", "C", "C", "C", "C", "C", "C", "C", "C", "C", "C", "C", "C", "C", "C", "C", "C", "C", "C", "C", "C", "C", "C", "C", "C", "C", "C", "C", "C", "C", "O", "O", "O", "O", "O", "O", "O", "O", "Ge", "Ge", "Ge", "Ge", "Ni", "Ni", "Ni", "Ni", "Ge", "Ge", "Ge", "Ge", "Ni", "Ni", "Ni", "Ni", "Ge", "Ge", "Ge", "Ge", "Ni", "Ni", "Ni", "Ni", "Ge", "Ge"], "cartesian_positions_angstrom": [[0.137, 7.046, -13.484], [4.9, 3.485, -13.484], [3.767, 5.341, -12.445], [1.269, 1.78, -12.444], [3.806, 1.644, -12.377], [1.231, 5.205, -12.376], [2.478, 7.06, -11.395], [2.559, 3.5, -11.395], [0.01, 5.235, -10.358], [5.025, 1.675, -10.358], [-0.003, 3.454, -9.7], [-0.002, 7.013, -9.7], [2.532, 6.982, -9.666], [2.512, 3.42, -9.666], [1.282, 1.751, -9.123], [3.75, 5.315, -9.126], [1.282, 5.326, -9.108], [3.75, 1.765, -9.109], [2.516, 0.06, -8.246], [2.518, 3.623, -8.246], [0.002, 3.618, -8.212], [-0.003, 0.062, -8.214], [1.258, 0.906, -8.103], [3.779, 4.468, -8.107], [1.258, 4.47, -8.098], [3.774, 0.91, -8.1], [2.518, 6.216, -6.967], [2.518, 2.655, -6.967], [0.0, 2.657, -6.957], [-0.0, 6.218, -6.96], [3.775, 5.344, -6.888], [1.261, 1.783, -6.885], [1.261, 5.345, -6.881], [3.775, 1.783, -6.882], [2.517, 3.567, -5.682], [2.515, 0.005, -5.683], [-0.002, 0.01, -5.679], [-0.0, 3.572, -5.678], [3.774, 4.457, -5.654], [1.258, 0.896, -5.651], [1.26, 4.457, -5.65], [3.773, 0.895, -5.651], [-0.002, 6.231, -4.413], [2.519, 2.667, -4.413], [2.517, 6.229, -4.413], [5.035, 2.67, -4.414], [3.776, 5.339, -4.4], [1.259, 1.779, -4.398], [1.257, 5.34, -4.399], [3.778, 1.778, -4.399], [0.0, 0.0, -3.147], [3.777, 4.451, -3.147], [0.0, 3.561, -3.147], [3.777, 0.89, -3.147], [2.518, 0.0, -3.147], [1.259, 4.451, -3.147], [2.518, 3.561, -3.147], [1.259, 0.89, -3.147], [1.259, 1.78, -1.888], [0.0, 6.231, -1.888], [1.259, 5.341, -1.888], [0.0, 2.67, -1.888], [3.777, 1.78, -1.888], [2.518, 6.231, -1.888], [3.777, 5.341, -1.888], [2.518, 2.67, -1.888], [2.518, 3.561, -0.629], [1.259, 0.89, -0.629], [2.518, 0.0, -0.629], [1.259, 4.451, -0.629], [0.0, 3.561, -0.629], [3.777, 0.89, -0.629], [0.0, 0.0, -0.629], [3.777, 4.451, -0.629], [3.777, 5.341, 0.629], [2.518, 2.67, 0.629], [3.777, 1.78, 0.629], [2.518, 6.231, 0.629], [1.259, 5.341, 0.629], [0.0, 2.67, 0.629], [1.259, 1.78, 0.629], [0.0, 6.231, 0.629], [0.0, 0.0, 1.888], [3.777, 4.451, 1.888], [0.0, 3.561, 1.888], [3.777, 0.89, 1.888], [2.518, 0.0, 1.888], [1.259, 4.451, 1.888], [2.518, 3.561, 1.888], [1.259, 0.89, 1.888], [1.259, 1.78, 3.147], [0.0, 6.231, 3.147], [1.259, 5.341, 3.147], [0.0, 2.67, 3.147], [3.777, 1.78, 3.147], [2.518, 6.231, 3.147], [3.777, 5.341, 3.147], [2.518, 2.67, 3.147], [1.258, 4.45, 4.402], [1.259, 0.89, 4.404], [3.776, 4.45, 4.403], [2.518, 0.001, 4.409], [-0.0, 0.0, 4.41], [3.776, 0.891, 4.403], [5.035, 3.559, 4.41], [2.517, 3.56, 4.409], [1.257, 1.779, 5.659], [1.258, 5.337, 5.655], [3.775, 5.338, 5.658], [3.777, 1.777, 5.66], [-0.002, 2.669, 5.675], [2.516, 6.229, 5.671], [2.518, 2.666, 5.671], [5.035, 6.227, 5.672], [1.257, 4.456, 6.909], [3.775, 4.454, 6.91], [1.256, 0.894, 6.912], [3.777, 0.891, 6.91], [2.516, 3.566, 6.938], [2.516, 0.006, 6.937], [-0.001, 3.566, 6.945], [5.035, 0.003, 6.942], [3.776, 5.343, 8.143], [1.256, 5.344, 8.142], [3.779, 1.781, 8.141], [1.254, 1.785, 8.143], [2.516, 6.218, 8.219], [2.518, 2.654, 8.218], [-0.002, 6.214, 8.226], [-0.002, 2.656, 8.229], [1.258, 4.472, 9.361], [3.776, 0.905, 9.358], [3.774, 4.472, 9.365], [1.26, 0.908, 9.362], [2.515, 3.623, 9.47], [2.517, 0.058, 9.473], [-0.0, 3.627, 9.506], [-0.001, 0.059, 9.505], [3.801, 1.756, 10.371], [1.23, 5.326, 10.373], [3.799, 5.322, 10.381], [1.236, 1.756, 10.381], [5.029, 3.433, 10.928], [5.044, 6.985, 10.924], [2.514, 3.455, 10.958], [2.521, 7.016, 10.958], [2.524, 1.676, 11.618], [2.51, 5.237, 11.617], [4.998, 7.038, 12.655], [0.034, 3.478, 12.658], [3.746, 1.758, 13.637], [1.285, 5.32, 13.638], [3.783, 5.195, 13.702], [1.247, 1.634, 13.703], [2.386, 3.48, 14.744], [2.645, 7.041, 14.745], [4.855, 1.677, 15.734], [0.175, 5.238, 15.734], [3.764, 3.627, 16.688], [1.267, 0.066, 16.688], [3.798, 6.857, 16.874], [1.232, 3.296, 16.873], [2.719, 1.684, 17.758], [2.312, 5.245, 17.758], [4.83, 3.454, 18.84], [0.199, -0.107, 18.84], [3.749, 5.403, 19.722], [1.281, 1.843, 19.722], [3.784, 1.512, 19.913], [1.245, 5.073, 19.912], [2.694, 3.463, 20.863], [2.336, -0.097, 20.862]]}}, {"contact_face": "(001)", "contact_strains_percent": [3.2, -5.2], "area_angstrom2": 35.9, "formula": "C120Ge24Ni20O16", "electron_barrier_eV": 4.58, "hole_barrier_eV": 0.72, "interface_energy_J_per_m2": 0.34, "k_mesh": [6, 6, 1], "largest_force_eV_per_angstrom": 0.349, "relaxation_settled": true, "thickest_mixed_layer_angstrom": 0.0, "contact_atoms": 44, "contact_atoms_over_3.6_angstrom_from_the_semiconductors": 36, "structure_from_the_learned_potential": {"lattice_angstrom": [[5.035, 3.561, 0.0], [-5.035, 3.561, 0.0], [2.512, 0.007, 38.284]], "species": ["Ge", "Ge", "Ni", "Ni", "Ni", "Ni", "Ge", "Ge", "Ge", "Ge", "O", "O", "O", "O", "O", "O", "O", "O", "C", "C", "C", "C", "C", "C", "C", "C", "C", "C", "C", "C", "C", "C", "C", "C", "C", "C", "C", "C", "C", "C", "C", "C", "C", "C", "C", "C", "C", "C", "C", "C", "C", "C", "C", "C", "C", "C", "C", "C", "C", "C", "C", "C", "C", "C", "C", "C", "C", "C", "C", "C", "C", "C", "C", "C", "C", "C", "C", "C", "C", "C", "C", "C", "C", "C", "C", "C", "C", "C", "C", "C", "C", "C", "C", "C", "C", "C", "C", "C", "C", "C", "C", "C", "C", "C", "C", "C", "C", "C", "C", "C", "C", "C", "C", "C", "C", "C", "C", "C", "C", "C", "C", "C", "C", "C", "C", "C", "C", "C", "C", "C", "C", "C", "C", "C", "C", "C", "C", "C", "O", "O", "O", "O", "O", "O", "O", "O", "Ge", "Ge", "Ge", "Ge", "Ni", "Ni", "Ni", "Ni", "Ge", "Ge", "Ge", "Ge", "Ni", "Ni", "Ni", "Ni", "Ge", "Ge", "Ge", "Ge", "Ni", "Ni", "Ni", "Ni", "Ge", "Ge", "Ge", "Ge", "Ni", "Ni", "Ni", "Ni", "Ge", "Ge"], "cartesian_positions_angstrom": [[-1.174, 1.695, -14.722], [-1.174, 5.256, -14.723], [2.508, 3.478, -13.716], [-2.528, 3.478, -13.716], [-0.032, 3.477, -13.612], [-0.031, 7.037, -13.612], [1.251, 5.262, -12.672], [1.249, 1.701, -12.673], [3.784, 3.463, -11.621], [-1.254, 3.462, -11.621], [-1.269, 1.674, -10.975], [-1.262, 5.235, -10.971], [1.266, 5.21, -10.93], [1.259, 1.648, -10.933], [2.505, 3.541, -10.377], [-2.536, 3.53, -10.378], [-5.016, 3.54, -10.362], [0.019, 3.535, -10.363], [1.26, 5.409, -9.519], [1.265, 1.841, -9.521], [-1.255, 1.839, -9.479], [-1.256, 5.401, -9.475], [-2.515, 2.683, -9.359], [2.521, 2.686, -9.365], [0.001, 6.244, -9.357], [0.005, 2.68, -9.351], [-3.781, 4.425, -8.228], [1.258, 4.436, -8.225], [3.774, 4.432, -8.212], [-1.261, 4.43, -8.213], [-2.518, 3.558, -8.142], [-0.005, -0.006, -8.14], [2.514, 3.56, -8.15], [0.0, 3.562, -8.141], [1.256, 1.781, -6.946], [-1.263, 5.343, -6.937], [-1.261, 1.785, -6.934], [1.252, 5.343, -6.94], [-2.524, 2.671, -6.909], [-0.002, 2.675, -6.912], [-0.005, 6.233, -6.904], [2.514, 2.674, -6.916], [-3.778, 4.445, -5.676], [-1.257, 4.445, -5.671], [1.262, 4.444, -5.672], [-1.265, 0.887, -5.669], [-0.004, -0.002, -5.654], [-2.519, 3.557, -5.657], [0.003, 3.554, -5.656], [2.516, 3.549, -5.656], [-0.002, 6.229, -4.4], [1.256, 1.778, -4.413], [1.255, 5.339, -4.41], [-1.259, 5.34, -4.408], [-0.002, 2.666, -4.4], [2.515, 2.664, -4.399], [-2.524, 2.668, -4.402], [-1.264, 1.782, -4.407], [-2.518, 3.561, -3.147], [1.259, 4.451, -3.147], [0.0, 0.0, -3.147], [-1.259, 4.451, -3.147], [0.0, 3.561, -3.147], [-1.259, 0.89, -3.147], [2.518, 3.561, -3.147], [1.259, 0.89, -3.147], [-1.259, 5.341, -1.888], [-2.518, 2.67, -1.888], [1.259, 1.78, -1.888], [0.0, 6.231, -1.888], [1.259, 5.341, -1.888], [0.0, 2.67, -1.888], [-1.259, 1.78, -1.888], [2.518, 2.67, -1.888], [0.0, 0.0, -0.629], [-1.259, 4.451, -0.629], [2.518, 3.561, -0.629], [1.259, 0.89, -0.629], [-2.518, 3.561, -0.629], [1.259, 4.451, -0.629], [0.0, 3.561, -0.629], [-1.259, 0.89, -0.629], [1.259, 1.78, 0.629], [0.0, 6.231, 0.629], [-1.259, 1.78, 0.629], [2.518, 2.67, 0.629], [-1.259, 5.341, 0.629], [-2.518, 2.67, 0.629], [1.259, 5.341, 0.629], [0.0, 2.67, 0.629], [2.518, 3.561, 1.888], [1.259, 0.89, 1.888], [0.0, 3.561, 1.888], [-1.259, 0.89, 1.888], [0.0, 0.0, 1.888], [-1.259, 4.451, 1.888], [-2.518, 3.561, 1.888], [1.259, 4.451, 1.888], [-1.259, 1.78, 3.147], [2.518, 2.67, 3.147], [1.259, 5.341, 3.147], [0.0, 2.67, 3.147], [1.259, 1.78, 3.147], [0.0, 6.231, 3.147], [-1.259, 5.341, 3.147], [-2.518, 2.67, 3.147], [-2.51, 3.559, 4.401], [2.523, 3.559, 4.4], [0.003, 3.56, 4.398], [0.01, 7.118, 4.4], [1.263, 4.446, 4.415], [-1.255, 4.451, 4.413], [-3.768, 4.447, 4.414], [3.785, 4.444, 4.41], [-2.508, 2.671, 5.65], [2.522, 2.674, 5.652], [0.009, 2.674, 5.65], [0.01, 6.236, 5.653], [-1.25, 5.349, 5.678], [-1.249, 1.78, 5.678], [1.268, 5.347, 5.682], [1.266, 1.782, 5.685], [2.525, 3.562, 6.887], [0.01, 0.0, 6.884], [-2.512, 3.567, 6.878], [0.01, 3.557, 6.888], [3.786, 4.429, 6.958], [-1.248, 4.432, 6.955], [1.266, 4.434, 6.966], [-3.771, 4.437, 6.972], [0.005, 6.243, 8.098], [0.001, 2.684, 8.107], [-2.508, 2.687, 8.094], [2.525, 2.693, 8.108], [-1.255, 1.837, 8.217], [-1.256, 5.403, 8.217], [1.268, 5.41, 8.263], [1.265, 1.855, 8.262], [-5.012, 3.547, 9.104], [0.028, 3.552, 9.106], [-2.526, 3.536, 9.114], [2.504, 3.55, 9.119], [1.268, 5.216, 9.681], [1.264, 1.662, 9.679], [-1.252, 1.679, 9.719], [-1.248, 5.241, 9.718], [-1.248, 3.47, 10.361], [3.785, 3.47, 10.361], [1.252, 5.273, 11.418], [1.251, 1.713, 11.417], [-0.036, 3.486, 12.353], [-0.036, 7.046, 12.352], [-2.529, 3.489, 12.459], [2.506, 3.489, 12.46], [-1.175, 5.264, 13.464], [-1.175, 1.704, 13.464], [-3.965, 3.487, 14.468], [1.071, 3.487, 14.469], [-2.602, 5.267, 15.324], [2.433, 5.267, 15.324], [-0.075, 1.708, 15.694], [-0.075, 5.268, 15.694], [3.533, 3.486, 16.483], [-1.502, 3.486, 16.483], [1.418, 1.704, 17.528], [1.418, 5.265, 17.528], [-0.01, 7.045, 18.298], [-0.01, 3.484, 18.298], [2.507, 3.485, 18.725], [-2.528, 3.485, 18.725], [-1.102, 1.704, 19.496], [-1.102, 5.264, 19.496], [-4.02, 3.483, 20.541], [1.016, 3.483, 20.541], [-2.593, 5.263, 21.333], [2.442, 5.263, 21.333], [-0.087, 1.704, 21.698], [-0.087, 5.264, 21.698], [3.59, 3.483, 22.559], [-1.446, 3.483, 22.558]]}, "structure_relaxed_in_r2scan": {"lattice_angstrom": [[5.035, 3.561, 0.0], [-5.035, 3.561, 0.0], [2.521, 0.001, 38.333]], "species": ["Ge", "Ge", "Ni", "Ni", "Ni", "Ni", "Ge", "Ge", "Ge", "Ge", "O", "O", "O", "O", "O", "O", "O", "O", "C", "C", "C", "C", "C", "C", "C", "C", "C", "C", "C", "C", "C", "C", "C", "C", "C", "C", "C", "C", "C", "C", "C", "C", "C", "C", "C", "C", "C", "C", "C", "C", "C", "C", "C", "C", "C", "C", "C", "C", "C", "C", "C", "C", "C", "C", "C", "C", "C", "C", "C", "C", "C", "C", "C", "C", "C", "C", "C", "C", "C", "C", "C", "C", "C", "C", "C", "C", "C", "C", "C", "C", "C", "C", "C", "C", "C", "C", "C", "C", "C", "C", "C", "C", "C", "C", "C", "C", "C", "C", "C", "C", "C", "C", "C", "C", "C", "C", "C", "C", "C", "C", "C", "C", "C", "C", "C", "C", "C", "C", "C", "C", "C", "C", "C", "C", "C", "C", "C", "C", "O", "O", "O", "O", "O", "O", "O", "O", "Ge", "Ge", "Ge", "Ge", "Ni", "Ni", "Ni", "Ni", "Ge", "Ge", "Ge", "Ge", "Ni", "Ni", "Ni", "Ni", "Ge", "Ge", "Ge", "Ge", "Ni", "Ni", "Ni", "Ni", "Ge", "Ge", "Ge", "Ge", "Ni", "Ni", "Ni", "Ni", "Ge", "Ge"], "cartesian_positions_angstrom": [[-1.16, 1.705, -14.791], [-1.16, 5.266, -14.791], [2.497, 3.49, -13.698], [-2.538, 3.489, -13.698], [-0.04, 3.488, -13.632], [-0.039, 7.048, -13.633], [1.257, 5.273, -12.652], [1.256, 1.713, -12.655], [3.782, 3.456, -11.623], [-1.254, 3.456, -11.622], [-1.257, 1.676, -10.952], [-1.262, 5.238, -10.951], [1.255, 5.207, -10.915], [1.251, 1.652, -10.921], [2.493, 3.533, -10.384], [-2.54, 3.535, -10.38], [-5.015, 3.536, -10.365], [0.021, 3.535, -10.367], [1.259, 5.397, -9.502], [1.258, 1.834, -9.508], [-1.261, 1.832, -9.47], [-1.26, 5.389, -9.47], [-2.517, 2.689, -9.364], [2.519, 2.687, -9.365], [-0.004, 6.246, -9.358], [-0.002, 2.685, -9.357], [-3.777, 4.434, -8.22], [1.257, 4.429, -8.22], [3.776, 4.433, -8.214], [-1.258, 4.431, -8.214], [-2.52, 3.559, -8.145], [0.001, -0.003, -8.142], [2.516, 3.558, -8.146], [0.0, 3.556, -8.141], [1.259, 1.786, -6.934], [-1.261, 5.344, -6.934], [-1.258, 1.783, -6.933], [1.259, 5.347, -6.941], [-2.516, 2.671, -6.911], [-0.0, 2.673, -6.906], [-0.001, 6.231, -6.909], [2.518, 2.673, -6.911], [-3.776, 4.444, -5.668], [-1.26, 4.446, -5.668], [1.259, 4.449, -5.672], [-1.256, 0.885, -5.666], [0.002, -0.008, -5.658], [-2.518, 3.553, -5.659], [0.001, 3.559, -5.658], [2.518, 3.558, -5.66], [-0.0, 6.229, -4.402], [1.261, 1.783, -4.409], [1.262, 5.342, -4.409], [-1.261, 5.341, -4.408], [0.002, 2.673, -4.404], [2.519, 2.674, -4.404], [-2.515, 2.671, -4.402], [-1.256, 1.783, -4.407], [-2.518, 3.561, -3.147], [1.259, 4.451, -3.147], [0.0, 0.0, -3.147], [-1.259, 4.451, -3.147], [0.0, 3.561, -3.147], [-1.259, 0.89, -3.147], [2.518, 3.561, -3.147], [1.259, 0.89, -3.147], [-1.259, 5.341, -1.888], [-2.518, 2.67, -1.888], [1.259, 1.78, -1.888], [0.0, 6.231, -1.888], [1.259, 5.341, -1.888], [0.0, 2.67, -1.888], [-1.259, 1.78, -1.888], [2.518, 2.67, -1.888], [0.0, 0.0, -0.629], [-1.259, 4.451, -0.629], [2.518, 3.561, -0.629], [1.259, 0.89, -0.629], [-2.518, 3.561, -0.629], [1.259, 4.451, -0.629], [0.0, 3.561, -0.629], [-1.259, 0.89, -0.629], [1.259, 1.78, 0.629], [0.0, 6.231, 0.629], [-1.259, 1.78, 0.629], [2.518, 2.67, 0.629], [-1.259, 5.341, 0.629], [-2.518, 2.67, 0.629], [1.259, 5.341, 0.629], [0.0, 2.67, 0.629], [2.518, 3.561, 1.888], [1.259, 0.89, 1.888], [0.0, 3.561, 1.888], [-1.259, 0.89, 1.888], [0.0, 0.0, 1.888], [-1.259, 4.451, 1.888], [-2.518, 3.561, 1.888], [1.259, 4.451, 1.888], [-1.259, 1.78, 3.147], [2.518, 2.67, 3.147], [1.259, 5.341, 3.147], [0.0, 2.67, 3.147], [1.259, 1.78, 3.147], [0.0, 6.231, 3.147], [-1.259, 5.341, 3.147], [-2.518, 2.67, 3.147], [-2.516, 3.559, 4.401], [2.519, 3.556, 4.405], [0.001, 3.554, 4.4], [0.002, 7.119, 4.398], [1.259, 4.448, 4.414], [-1.255, 4.449, 4.413], [-3.775, 4.45, 4.415], [3.778, 4.45, 4.411], [-2.514, 2.671, 5.651], [2.517, 2.669, 5.655], [0.001, 2.67, 5.65], [-0.001, 6.238, 5.652], [-1.258, 5.345, 5.682], [-1.257, 1.783, 5.681], [1.259, 5.35, 5.683], [1.258, 1.783, 5.686], [2.52, 3.559, 6.886], [0.0, 0.001, 6.884], [-2.518, 3.556, 6.885], [0.003, 3.558, 6.881], [3.777, 4.435, 6.962], [-1.259, 4.43, 6.962], [1.262, 4.431, 6.964], [-3.775, 4.428, 6.965], [0.001, 6.254, 8.102], [0.005, 2.691, 8.1], [-2.51, 2.683, 8.1], [2.519, 2.687, 8.103], [-1.25, 1.835, 8.214], [-1.256, 5.4, 8.214], [1.26, 5.401, 8.246], [1.261, 1.835, 8.245], [-5.013, 3.548, 9.108], [0.029, 3.541, 9.11], [-2.537, 3.523, 9.121], [2.501, 3.534, 9.118], [1.252, 5.202, 9.658], [1.262, 1.638, 9.657], [-1.249, 1.672, 9.694], [-1.245, 5.233, 9.696], [-1.248, 3.452, 10.363], [3.786, 3.454, 10.363], [1.259, 5.269, 11.394], [1.262, 1.708, 11.393], [-0.035, 3.483, 12.373], [-0.036, 7.044, 12.373], [-2.535, 3.485, 12.44], [2.501, 3.485, 12.44], [-1.155, 5.262, 13.532], [-1.155, 1.701, 13.532], [-3.962, 3.49, 14.481], [1.074, 3.49, 14.482], [-2.6, 5.271, 15.35], [2.435, 5.271, 15.35], [-0.051, 1.71, 15.802], [-0.051, 5.271, 15.802], [3.504, 3.491, 16.5], [-1.531, 3.491, 16.499], [1.474, 1.712, 17.592], [1.474, 5.273, 17.592], [-0.003, 7.054, 18.271], [-0.003, 3.493, 18.271], [2.515, 3.493, 18.802], [-2.52, 3.493, 18.802], [-1.044, 1.713, 19.482], [-1.045, 5.273, 19.482], [-4.048, 3.493, 20.574], [0.987, 3.493, 20.574], [-2.569, 5.273, 21.273], [2.466, 5.273, 21.273], [-0.083, 1.713, 21.723], [-0.083, 5.273, 21.723], [3.592, 3.492, 22.593], [-1.444, 3.492, 22.593]]}}], "notes_on_the_results": {"notes": ["the search could add or remove atoms at the chemical potentials given, as if from a reservoir, and the interface energy includes what that gained; had the two crystals been their only source, with pure elements left over, the same cells would give 0.53 J/m², or less if those elements reacted in turn"]}, "run_times": ["structure search with the learned potential PET-MAD, 4 runs (172 to 244 atoms): 1,281 to 2,432 s each on 16 vCPUs (AMD EPYC).", "r²SCAN relaxation in our DFT code, 2 runs (172 to 180 atoms): 195 to 408 s each on 16 vCPUs (AMD EPYC).", "r²SCAN single point in our DFT code, 2 runs (172 to 180 atoms): 666 to 2,650 s each on 16 vCPUs (AMD EPYC, Intel Xeon)."]}